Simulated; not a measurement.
{"formula": "Ta2NiP", "space_group": "Amm2", "property": "orbital make-up of the electronic states", "method": {"name": "r²SCAN, with Löwdin's projections of the states", "program": "our DFT code", "known_error": "In our tests on 61 crystals, our DFT code and VASP agreed within 0.05 eV on a centre and 1 point on a share nine times in ten, but another choice of orbitals often changes a share by 10 to 60% of itself, and typically moves a centre by 0.1 eV, or by 0.3 for an early metal's d and 0.7 for a metal's p."}, "notes": ["Our DFT code projects the states on free atoms' orbitals, made orthogonal by Löwdin's method, and our own script averages over energy, so counts and shares are approximate.", "A shell's centre is the mean energy of the middle 80% of its filled states, over all its element's atoms, and its marks are the means around their 10% and 90% points. Its count includes its share of the bonds, so a formally empty shell has one too.", "Energies are from the Fermi level, and states are counted down to −12 eV, or −17 for Ta 5d and P 3p. A shell may have gaps between its marks, so its centre is a mean and needn't be a level. Weight in a distant band can pull a mark far out, and the centre too.", "Densities of states are of both spins, and are converged to about 5%, except beside narrow peaks and in dips. Those at the Fermi level are averaged over about 0.1 eV, so beside a steep edge they take in its tail.", "The rest of the states lies in shells that aren't named, such as most elements' outer s, or in no orbital, as between the atoms. Most metals' empty p shells aren't projected on, so their neighbours' counts and shares take in part of that weight.", "These states are calculated without spin–orbit coupling, which would split Ta 5d."], "caution": "The crystal's structure or ground state is in some doubt; see the notes after the results.", "structure": {"cell": {"a": 3.501, "b": 3.451, "c": 9.434}, "sites": [["Ta", "2a", 0, 0, 0], ["Ta", "2b", 0.5, 0, 0.3115], ["Ni", "2a", 0, 0, 0.7247], ["P", "2b", 0.5, 0, 0.588]], "relaxed_in": "r²SCAN", "starting_structure": "a calculated one from the Alexandria database"}, "values": {"filled_shells": {"Ta 5d": {"electrons_per_atom": 4.1, "centre_eV": -2.87, "lower_mark_eV": -6.8, "upper_mark_eV": -0.6}, "Ni 3d": {"electrons_per_atom": 8.7, "centre_eV": -2.75, "lower_mark_eV": -4.6, "upper_mark_eV": -1.1}, "P 3p": {"electrons_per_atom": 3.7, "centre_eV": -5.6, "lower_mark_eV": -7.6, "upper_mark_eV": -2.3}}, "states_at_the_fermi_level_per_eV_per_atom": 0.39, "mean_states_per_eV_per_atom_in_ranges_from_the_fermi_level": {"−1.5 to 0 eV": 0.76, "−0.3 to 0 eV": 0.43, "0 to 0.3 eV": 0.41, "0 to 1.5 eV": 0.39}, "shares_at_the_fermi_level_percent": {"Ta 5d": 65, "Ni 3d": 23, "P 3p": 4, "the rest": 8}, "states_at_the_fermi_level_per_eV_per_atom_of_its_element": {"Ta 5d": 0.51, "Ni 3d": 0.37, "P 3p": 0.058}}, "ground_state": {"method": "r²SCAN", "program": "our DFT code", "energy_above_hull_meV_per_atom": 30, "magnetic_order": "none"}, "notes_on_the_results": {"notes": ["Within 1.5 eV of the Fermi level the density of states, per eV and atom and averaged over about 0.1 eV, is highest (1.10) at −1.15 eV. Within 1.5 eV of the Fermi level it is lowest (0.18) at +0.70 eV.", "The remaining notes are on the crystal's structure and ground state.", "The crystal lies 30 meV per atom above another structure of this formula, one from Alexandria in space group P2_1/m."]}, "run_times": {"this_property": ["Our DFT code, r²SCAN single point with density of states (4 atoms, 1,210 k-points, 7,600-point k-mesh for the density of states): 14 s on 16 vCPUs (AMD EPYC)."]}}